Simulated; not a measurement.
{"formula": "LaTmO3", "space_group": "Pnma", "property": "point defect", "of": {"defect": "Ce on La's site"}, "method": {"name": "r²SCAN supercell at one k-point, searched from several starting structures in PBEsol, corrected for its size, and set against HSE06's band edges", "program": "VASP 6.6.1, with our DFT code for the band edges and the permittivity, and pydefect 0.10.1 for the correction", "known_error": "Levels of a 4f shell weren't checked against measurement, but in r²SCAN Eu's lay 1.1 and 2.9 eV nearer the valence band, in two crystals, than an empirical model of spectra puts them; formation energies were 0.5 eV off for Schottky and Frenkel pairs, nearly all in halides, and a like calculation of neutral oxygen vacancies was 0.8 eV off."}, "notes": ["Charges from +1 to −1 were calculated, in a supercell of 80 atoms whose images lie 11.7 Å apart. There, at one mean-value k-point, away from Γ, VASP relaxed 13 defect structures with PBEsol, and then, with r²SCAN, the best at each charge that the defect held. A relaxation stops, often at its first step in the second functional, once it is predicted to gain under 4 meV more in the first or 8 meV in the second, and that gain is counted. One that runs out of steps may have up to 50 meV left. The size correction (after Kumagai and Oba) uses a static permittivity of 27 to 38 by axis.", "Aligned by the mean electrostatic potential, HSE06's valence-band top lies 0.73 eV below r²SCAN's, and its conduction-band bottom 0.66 eV above r²SCAN's, whose gap is 5.07 eV with the supercell's settings. The 4f electrons of Tm are held in the core, so any band edge, level or trapping that they would bring is left out. Unless it is said below, a deep level stays put while those edges move, so its depth changes by that edge's shift.", "Each charge's spin was chosen at a k-point that splits degenerate levels, and in PBEsol unless another came close there, so a higher one may be the true one. Only the nearest neighbours are listed, so longer bonds may be left out. HSE06 often makes so wide a gap too narrow, by a few tenths of an eV or, in the widest, by over 2 eV, so levels may lie further from one edge or both than is given, and one just inside the true gap may be missed. The edges' error also passes into the formation energies of charged states, and of those with a shallow or localised carrier.", "The remaining notes are on the crystal's structure and ground state.", "Tm is calculated as trivalent, with its 4f electrons held in the core, so their moment and levels are left out. Its PAW file is pslibrary's, regenerated with an added f projector that was set by agreement with VASP.", "Tm's empty 4f level may really lie below the conduction band, and narrow the gap.", "The gap in r²SCAN is usually too narrow, unless a real 4f level lies inside it."], "caution": "The crystal's structure or ground state is in some doubt; see the notes after the results.", "structure": {"cell": {"a": 6.017, "b": 8.394, "c": 5.828}, "sites": [["La", "4c", 0.0487, 0.25, 0.4854], ["Tm", "4a", 0, 0, 0], ["O", "4c", 0.4485, 0.25, 0.6212], ["O", "8d", 0.196, 0.5645, 0.6944]], "relaxed_in": "r²SCAN", "starting_structure": "a calculated one from the Materials Project"}, "values": {"host_band_gap_eV": 6.45, "stable_charges": [1, 0, -1], "transition_levels": [{"charges": "+1/0", "above_valence_band_eV": 2.88, "below_conduction_band_eV": 3.57}, {"charges": "0/-1", "above_valence_band_eV": 5.67, "below_conduction_band_eV": 0.78}], "formation_energy_with_fermi_level_at_valence_band_top_eV": {"+1": -2.71, "0": 0.17, "-1": 5.84}, "formation_energy_with_fermi_level_in_mid_gap_eV": 0.17, "growth_for_these_energies": {"favours_the_defect": "most", "chemical_potentials_from_elements_at_0_K_eV": {"Ce": -1.88, "La": -1.96}, "in_equilibrium_with": ["solid Tm₂O₃ from the Materials Project", "solid Ce₂O₃ from the Materials Project"]}, "unpaired_electrons": {"+1": 0, "0": 1, "-1": 2}, "capture_of_a_carrier": {"charge_before": 1, "captures": "electron", "zero_phonon_line_eV": 3.57, "relaxation_energy_eV": 1.12, "mean_phonon_energy_meV": 60, "huang_rhys_factor": 18.6, "classical_barrier_to_nonradiative_capture_eV": 1.34, "emission_peak_if_radiative_eV": 2.45, "emission_width_at_300_K_eV": 0.68}}, "ground_state": {"method": "r²SCAN", "program": "our DFT code", "energy_above_hull_meV_per_atom": 0, "magnetic_order_without_4f_moments": "none"}, "notes_on_the_results": {"notes": ["At a charge of +1, it has 7 O at 2.22 to 2.94 Å, where La had 6 O at 2.37 to 2.77 Å. At a charge of 0, with one unpaired electron and 97% of the atoms' spin on one Ce, it has 6 O at 2.34 to 2.77 Å, where La had 6 O at 2.37 to 2.77 Å. At a charge of −1, with two unpaired electrons and 74% of the atoms' spin on one Ce, it has 6 O at 2.41 to 2.87 Å, where La had 6 O at 2.37 to 2.77 Å.", "At a charge of +1 the defect can capture an electron from the conduction-band bottom, which frees 3.57 eV. The atoms then move, by 4.8 amu^½ Å in mass-weighted distance, and give 1.12 eV to phonons, so the emission peaks at 2.45 eV. Of that relaxation, 0.37 eV is the correction for the cell's size, mostly for the ions' polarisation beyond it. The motion and its forces are only those within the cell. By the forces that set off that motion, the phonons' mean energy is 60 meV, and so the Huang–Rhys factor is 19. That makes the band 0.61 eV wide at half its height in the cold, and 0.68 eV at 300 K. The two states' parabolas cross 1.3 eV up, which is the classical barrier to capture without light. Any error in HSE06's gap passes into these energies. Stiff modes rule the phonons' mean energy, so the Huang–Rhys factor is a lower bound. This isn't the light of a transition within Ce's own d or f shells, which wasn't calculated. In our tests in GaN, this method's emission peaks were 0.15 to 0.9 eV too low.", "Where Ce has a partly filled d or f shell, its levels are less sure, since r²SCAN misplaces such a shell. Spin–orbit coupling is left out, though it is strong in the f shell of Ce. Much of the conduction-band bottom lies on La, whose 4f levels r²SCAN misplaces, so the defect's levels are less sure than usual.", "O₂ is taken as no richer than at 1000 K and 1 bar, and all else is at 0 K. With the Fermi level less than 2.71 eV above the valence-band top, or less than 0.61 eV below the conduction-band bottom, its energy is below zero, so it would form until it had pushed the Fermi level back.", "The remaining notes are on the crystal's structure and ground state.", "Learned potentials relaxed some other structures of this formula and put them higher, and DFT didn't calculate them, so one may still be lower."]}, "run_times": {"this_property": ["Our DFT code, r²SCAN single point (20 atoms, 36 k-points): 16 s on 4 vCPUs (Intel Xeon Platinum 8259CL).", "Our DFT code, HSE06 single point with band energies (20 atoms, 24 k-points, bands at 2 k-points): 2.2 min on 16 vCPUs (Intel Xeon).", "Our DFT code, r²SCAN single point with band energies (20 atoms, 64 k-points, bands at 4 k-points): 24 s on 4 vCPUs (Intel Xeon 6975P-C).", "Our DFT code, r²SCAN DFPT Γ-point phonons, permittivity and Born charges with their ground state (20 atoms, 36 k-points, 144-point k-mesh for the field's response in a reduced basis): 3.9 min on 16 vCPUs (AMD EPYC).", "pydefect, finite-size charge corrections, 12 runs: 2 to 3 s each on 4 vCPUs (AMD EPYC), summing to 28 s.", "Its runs, timed or not, include those on the perfect crystal, and any on an element, but not those behind its hull of competing phases."]}}